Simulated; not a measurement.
{"formula": "GaCrS3", "space_group": "Pnma", "property": "phonon spectrum", "method": {"name": "harmonic phonons by finite displacements in r²SCAN", "program": "The DFT code for the forces and phonopy 4.13 for the interpolation, with our own scripts for the force constants and sums", "known_error": "In our tests of r²SCAN on magnetic insulators, mostly with a U, the highest optical frequency at Γ, without any longitudinal shift, was typically 1% from the measured one and at worst 35% (17 crystals), and the entropy, which lacks the spins' part, up to 22% too low (4)."}, "notes": ["The force constants are from frozen waves at 8 distinct wavevectors, on a superlattice that is at least 7 Å across.", "The LO–TO splitting is from Born charges and ε∞ found by perturbation theory with PBEsol+U, on the crystal as relaxed in PBEsol+U, with a U of 2.8 eV on Cr, so the longitudinal modes and the highest frequency are less sure than the rest.", "The optical frequencies at Γ are without the shift of the longitudinal modes.", "On a superlattice under 10 Å across the displacements may be off by 5% or more, since it has few of the long waves on which they rest.", "The sums over the modes are given whether or not the crystal survives to each temperature, and leave out anharmonicity, thermal expansion and the spins' part.", "An instability between the calculated wavevectors could be missed, as could a weak one to a uniform strain.", "The Debye temperature is that of a Debye spectrum with the same mean frequency, and can lie far from the usual one, which rests on the sound waves.", "The dispersion's lines are in the reciprocal axes of the conventional cell, and run from Γ up to the wave that doubles the primitive cell. A point with * is interpolated, which is least sure for the lowest branches, and can make a real mode imaginary. At ζ = 0 the longitudinal modes have their shift for that direction. On a superlattice under 10 Å across, a low mode with * can be off by half or more, as one was in our test of HfVGe.", "Wavevectors q are in the reciprocal axes of the conventional cell.", "The remaining notes are on the crystal's structure and ground state.", "r²SCAN can choose the wrong magnetic order, or give one to a crystal that really has none."], "caution": "The crystal's structure or ground state is in some doubt; see the notes after the results.", "structure": {"cell": {"a": 9.783, "b": 3.586, "c": 11.881}, "sites": [["Ga", "4c", 0.2345, 0.25, 0.2042], ["Cr", "4c", 0.404, 0.25, 0.8903], ["S", "4c", 0.2615, 0.25, 0.3932], ["S", "4c", 0.4065, 0.25, 0.683], ["S", "4c", 0.4266, 0.25, 0.0953]], "relaxed_in": "r²SCAN", "starting_structure": "a calculated one from the Open Quantum Materials Database"}, "values": {"has_imaginary_modes": false, "highest_frequency_cm-1": 409, "optical_frequencies_at_gamma_cm-1": [36, 60, 64, 73, 79, 79, 82, 106, 106, 119, 120, 127, 137, 139, 142, 157, 158, 184, 202, 208, 221, 238, 239, 242, 243, 244, 246, 256, 259, 274, 283, 289, 295, 296, 299, 303, 306, 319, 320, 323, 331, 337, 340, 341, 341, 342, 345, 351, 356, 369, 374, 374, 385, 395, 396, 397, 406], "highest_longitudinal_frequency_at_gamma_cm-1": 407, "frequencies_at_zone_boundary_cm-1": {"q = (0, 0, 1/2)": [35, 35, 36, 36, 58, 58, 71, 71, 79, 79, 95, 95, 117, 117, 140, 140, 141, 141, 161, 161, 189, 189, 219, 219, 240, 240, 245, 245, 245, 245, 255, 255, 278, 278, 295, 295, 295, 295, 305, 305, 320, 320, 335, 335, 341, 341, 341, 341, 341, 341, 356, 356, 369, 369, 379, 379, 396, 396, 409, 409], "q = (1/2, 0, 1/2)": [36, 36, 40, 40, 61, 61, 66, 66, 69, 69, 118, 118, 118, 118, 139, 139, 140, 140, 153, 153, 185, 185, 221, 221, 240, 240, 243, 243, 247, 247, 252, 252, 283, 283, 294, 294, 296, 296, 305, 305, 325, 325, 327, 327, 341, 341, 341, 341, 342, 342, 351, 351, 370, 370, 378, 378, 402, 402, 408, 408], "q = (1/2, 0, 0)": [40, 40, 47, 47, 58, 58, 69, 69, 79, 79, 88, 88, 118, 118, 141, 141, 148, 148, 165, 165, 178, 178, 217, 217, 240, 240, 242, 242, 244, 244, 262, 262, 278, 278, 296, 296, 296, 296, 305, 305, 317, 317, 334, 334, 340, 340, 342, 342, 342, 342, 352, 352, 371, 371, 381, 381, 400, 400, 406, 406], "q = (0, 1/2, 0)": [100, 100, 100, 100, 119, 119, 129, 129, 138, 138, 142, 142, 158, 158, 166, 166, 186, 186, 199, 199, 218, 218, 226, 226, 230, 230, 243, 243, 271, 271, 275, 275, 282, 282, 286, 286, 290, 290, 296, 296, 304, 304, 305, 305, 343, 343, 345, 345, 355, 355, 360, 360, 368, 368, 380, 380, 388, 388, 389, 389], "q = (1/2, 1/2, 0)": [100, 100, 100, 100, 128, 128, 128, 128, 136, 136, 136, 136, 163, 163, 163, 163, 192, 192, 192, 192, 221, 221, 221, 221, 238, 238, 238, 238, 270, 270, 270, 270, 284, 284, 284, 284, 295, 295, 295, 295, 305, 305, 305, 305, 344, 344, 344, 344, 356, 356, 356, 356, 375, 375, 375, 375, 389, 389, 389, 389], "q = (0, 1/2, 1/2)": [100, 100, 101, 101, 123, 123, 129, 129, 136, 136, 140, 140, 156, 156, 168, 168, 188, 188, 197, 197, 217, 217, 226, 226, 236, 236, 236, 236, 270, 270, 274, 274, 284, 284, 286, 286, 294, 294, 294, 294, 299, 299, 309, 309, 343, 343, 345, 345, 354, 354, 360, 360, 367, 367, 381, 381, 388, 388, 389, 389], "q = (1/2, 1/2, 1/2)": [100, 100, 100, 100, 124, 124, 124, 124, 140, 140, 140, 140, 162, 162, 162, 162, 192, 192, 192, 192, 222, 222, 222, 222, 236, 236, 236, 236, 273, 273, 273, 273, 284, 284, 284, 284, 294, 294, 294, 294, 306, 306, 306, 306, 344, 344, 344, 344, 356, 356, 356, 356, 375, 375, 375, 375, 389, 389, 389, 389]}, "dispersion_cm-1": {"(ζ, 0, 0)": {"ζ = 0": [0, 0, 0, 36, 60, 64, 73, 79, 79, 82, 106, 106, 119, 120, 127, 138, 139, 142, 157, 158, 187, 202, 208, 221, 238, 239, 242, 243, 244, 246, 259, 266, 274, 283, 289, 295, 296, 299, 303, 306, 319, 320, 323, 333, 341, 341, 341, 341, 342, 345, 351, 356, 369, 374, 379, 385, 396, 397, 403, 406], "ζ = 1/4*": [21, 27, 32, 44, 54, 66, 71, 73, 77, 85, 95, 100, 110, 124, 135, 139, 142, 150, 156, 160, 183, 191, 213, 220, 239, 240, 242, 242, 243, 245, 260, 264, 275, 280, 293, 295, 296, 298, 304, 306, 317, 318, 328, 335, 340, 340, 341, 341, 342, 347, 348, 356, 370, 372, 380, 383, 398, 399, 404, 406], "ζ = 1/2": [40, 40, 47, 47, 58, 58, 69, 69, 79, 79, 88, 88, 118, 118, 141, 141, 148, 148, 165, 165, 178, 178, 217, 217, 240, 240, 242, 242, 244, 244, 262, 262, 278, 278, 296, 296, 296, 296, 305, 305, 317, 317, 334, 334, 340, 340, 342, 342, 342, 342, 352, 352, 371, 371, 381, 381, 400, 400, 406, 406]}, "(0, ζ, 0)": {"ζ = 0": [0, 0, 0, 36, 60, 64, 73, 79, 79, 82, 106, 106, 119, 120, 129, 137, 139, 142, 157, 158, 184, 202, 208, 221, 239, 240, 242, 243, 244, 246, 256, 259, 274, 283, 289, 295, 296, 299, 303, 319, 319, 320, 323, 331, 337, 341, 341, 342, 345, 351, 356, 369, 369, 374, 374, 385, 395, 396, 397, 406], "ζ = 1/4*": [61, 65, 65, 86, 93, 98, 112, 113, 114, 120, 124, 126, 148, 151, 153, 154, 175, 179, 182, 183, 193, 201, 205, 218, 232, 239, 245, 250, 251, 253, 254, 265, 280, 281, 284, 292, 295, 298, 303, 303, 311, 314, 319, 320, 336, 343, 343, 349, 356, 363, 363, 364, 366, 376, 377, 379, 380, 385, 391, 391], "ζ = 1/2": [100, 100, 100, 100, 119, 119, 129, 129, 138, 138, 142, 142, 158, 158, 166, 166, 186, 186, 199, 199, 218, 218, 226, 226, 230, 230, 243, 243, 271, 271, 275, 275, 282, 282, 286, 286, 290, 290, 296, 296, 304, 304, 305, 305, 343, 343, 345, 345, 355, 355, 360, 360, 368, 368, 380, 380, 388, 388, 389, 389]}, "(0, 0, ζ)": {"ζ = 0": [0, 0, 0, 36, 60, 64, 73, 79, 79, 83, 106, 106, 119, 120, 127, 137, 139, 142, 157, 158, 184, 208, 209, 221, 238, 239, 242, 243, 246, 248, 256, 259, 274, 283, 289, 295, 296, 299, 303, 306, 319, 323, 331, 335, 337, 341, 341, 341, 342, 345, 352, 356, 369, 374, 374, 385, 395, 396, 406, 407], "ζ = 1/4*": [18, 22, 29, 41, 50, 69, 72, 73, 80, 82, 96, 108, 110, 124, 131, 139, 140, 142, 158, 164, 181, 202, 212, 222, 239, 240, 241, 244, 245, 251, 252, 258, 276, 281, 291, 295, 296, 298, 304, 306, 319, 322, 333, 335, 339, 341, 341, 341, 342, 343, 354, 356, 368, 372, 376, 383, 396, 396, 407, 408], "ζ = 1/2": [35, 35, 36, 36, 58, 58, 71, 71, 79, 79, 95, 95, 117, 117, 140, 140, 141, 141, 161, 161, 189, 189, 219, 219, 240, 240, 245, 245, 245, 245, 255, 255, 278, 278, 295, 295, 295, 295, 305, 305, 320, 320, 335, 335, 341, 341, 341, 341, 341, 341, 356, 356, 369, 369, 379, 379, 396, 396, 409, 409]}}, "density_of_states": {"bin_width_cm-1": 25, "percent_of_modes": [0, 1, 3, 6, 5, 7, 7, 5, 5, 8, 6, 11, 8, 8, 10, 9, 1]}, "mean_frequency_cm-1": 246, "mean_frequency_by_element_cm-1": {"Ga": 185, "Cr": 232, "S": 270}, "debye_temperature_of_the_mean_frequency_K": 471, "widest_gap_cm-1": 0, "zero_point_energy_meV_per_atom": 45.7, "vibrational_free_energy_meV_per_atom": {"50 K": 45, "100 K": 43, "200 K": 31, "298 K": 9, "600 K": -98, "1000 K": -299}, "vibrational_entropy_J_per_K_mol_atoms": {"50 K": 1.9, "100 K": 6.7, "200 K": 17.1, "298 K": 25.3, "600 K": 41.6, "1000 K": 54.1}, "isochoric_heat_capacity_J_per_K_mol_atoms": {"50 K": 3.9, "100 K": 10.7, "200 K": 19.0, "298 K": 21.9, "600 K": 24.1, "1000 K": 24.6}, "isochoric_specific_heat_at_298_K_J_per_g_K": 0.502, "mean_on_site_force_constant_N_per_m": {"Ga": 193, "Cr": 188, "S": 154}, "rms_displacement_along_one_axis_at_298_K_Å": {"Ga": 0.099, "Cr": 0.084, "S": 0.094}, "rms_displacement_along_one_axis_at_0_K_Å": {"Ga": 0.044, "Cr": 0.042, "S": 0.05}, "rms_displacement_by_axis_at_298_K_Å": {"Ga": {"a": 0.107, "b": 0.088, "c": 0.101}, "Cr": {"a": 0.09, "b": 0.077, "c": 0.085}, "S": {"a": 0.098, "b": 0.087, "c": 0.095}}}, "ground_state": {"method": "r²SCAN", "program": "dft", "energy_above_hull_meV_per_atom": 0, "magnetic_order": "antiferromagnetic"}, "notes_on_the_results": {"notes": ["The zone's boundary is listed only where a wave doubles the cell. The softest mode there has 43% of its kinetic energy on S, 33% on Ga and 24% on Cr, and moves the atoms mostly along b.", "The spectrum has no gap wider than 6 cm⁻¹.", "The forces are those of its calculated antiferromagnetic order at 0 K.", "The remaining notes are on the crystal's structure and ground state.", "Without a U, the gap in r²SCAN of a compound with moments on an open d shell can be several times too narrow."]}, "run_times": {"this_property": ["r²SCAN single point, 83 runs (spin-polarised): from 20 s (20 atoms, 64 k-points) to 74 s (40 atoms, 32 k-points) on 16 vCPUs, summing to 73 min.", "PBEsol+U single point (20 atoms, 24 k-points, spin-polarised): 21 s on 4 vCPUs (AMD EPYC).", "PBEsol+U single point (20 atoms, 96 k-points, spin-polarised): 14 s on 16 vCPUs (AMD EPYC).", "PBEsol+U relaxation (20 atoms, 24 k-points, spin-polarised, 6 steps): 18 s on 16 vCPUs (AMD EPYC).", "PBEsol+U single point with band energies, 6 runs (20 atoms, 96 k-points, spin-polarised): from 10 s (bands at 10 k-points) to 36 s (bands at 84 k-points) on 16 vCPUs (AMD EPYC), summing to 2.2 min.", "PBEsol+U DFPT permittivity and Born charges with their ground state (20 atoms, 40 k-points, further k-points of its own for the field's response, spin-polarised): 2.6 min on 16 vCPUs (AMD EPYC).", "phonopy, phonon spectrum and thermal properties from given force constants (20 atoms): 4 s on 4 vCPUs (AMD EPYC).", "phonopy, phonon density of states from given force constants (20 atoms): 2 s on 4 vCPUs (AMD EPYC).", "phonopy, phonon dispersion from given force constants (20 atoms): 2 s on 4 vCPUs (AMD EPYC).", "Together these used 21 vCPU-hours."]}}